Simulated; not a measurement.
{"formula": "GaN", "space_group": "P6_3mc", "property": "point defect", "of": {"defect": "Sr on Ga's site"}, "method": {"name": "HSE06 supercell at one k-point, with the atoms relaxed from where r²SCAN left them after a search in PBEsol, and corrected for its size, with r²SCAN's changes of energy in a larger supercell of 140 atoms", "program": "VASP 6.6.1, with our DFT code for the band gap and the permittivities, and pydefect 0.10.1 for the correction", "known_error": "Only two deep acceptors' levels were checked, which were 0.06 and 0.13 eV deeper than measured; it binds localised holes less deeply than our study in r²SCAN, by up to 2 eV in the widest gaps; those tests had no larger supercell and no relaxation in the hybrid. This method failed a later check on impurities of many sorts, though it would have passed without the cases in Ge. It missed 11 of 52 measured levels, and we allowed at most a fifth. With each missed one put at a band edge, it was off by 17% of the gap on average, and a guess of mid-gap by 24%. That leaves out 54 more, which it hadn't settled or hadn't been run for. Of the 33 in hosts other than Ge it missed 2, and was off by 9%, against that guess's 24%."}, "notes": ["Charges from +1 to −1 were calculated, in a supercell of 72 atoms whose images lie 9.5 Å apart. There, at one mean-value k-point, away from Γ, VASP relaxed eleven defect structures with PBEsol, and then, with r²SCAN, the best at each charge that the defect held. A relaxation stops, often at its first step in the second functional, once it is predicted to gain under 4 meV more in the first or 8 meV in the second, and that gain is counted. One that runs out of steps may have up to 50 meV left. The size correction (after Kumagai and Oba) uses a static permittivity of 9.6 to 10.6 by axis.", "Each charge's spin was chosen at a k-point that splits degenerate levels, and in PBEsol unless another came close there, so a higher one may be the true one. Only the nearest neighbours are listed, so longer bonds may be left out.", "The remaining notes are on the crystal's structure and ground state.", "The gap in r²SCAN is typically 20 to 30% too narrow, by our tests."], "caution": "Some of these results are doubtful; see the notes after them.", "structure": {"cell": {"a": 3.183, "c": 5.183}, "sites": [["Ga", "2b", "1/3", "2/3", 0], ["N", "2b", "1/3", "2/3", 0.3768]], "relaxed_in": "r²SCAN", "starting_structure": "a calculated one from the Materials Project"}, "values": {"host_band_gap_eV": 3.2, "stable_charges": [1, 0, -1], "transition_levels": [{"charges": "+1/0", "above_valence_band_eV": 0.11, "below_conduction_band_eV": 3.08}, {"charges": "0/-1", "above_valence_band_eV": 0.96, "below_conduction_band_eV": 2.24}], "capture_of_a_carrier": {"charge_before": 0, "captures": "electron", "zero_phonon_line_eV": 2.24, "relaxation_energy_eV": 0.65, "mean_phonon_energy_meV": 54, "huang_rhys_factor": 12.0, "classical_barrier_to_nonradiative_capture_eV": 0.98, "emission_peak_if_radiative_eV": 1.59, "emission_width_at_300_K_eV": 0.5}}, "ground_state": {"method": "r²SCAN", "program": "our DFT code", "energy_above_hull_meV_per_atom": 0, "magnetic_order": "none"}, "notes_on_the_results": {"notes": ["VASP then relaxed the perfect cell and four of the defect's structures in HSE06, on the same lattice. The perfect cell's atoms hardly moved. The valence-band top is the perfect cell's highest level, moved by r²SCAN's step from its k-point to the true top, and the gap of 3.2 eV is HSE06's by our DFT code.", "With r²SCAN, VASP also relaxed the states that are stable or nearly so in a larger supercell, of 140 atoms whose images lie 12.2 Å apart, and corrected them likewise. That changed their energies by +0.08 eV at +1, −0.22 eV at 0 and −0.33 eV at −1. HSE06 wasn't run in that cell, and its energies at those charges are given the same changes. A still larger cell might move a level by up to as much again, either way.", "As the Fermi level rises through the gap, the defect's charge goes from +1 to 0, then −1. (+1/0) lies 0.11 eV above the valence-band top and 3.08 eV below the conduction-band bottom. (0/−1) lies 0.96 eV above the valence-band top and 2.24 eV below the conduction-band bottom.", "Counting from the valence-band top, the study from r²SCAN's energies, in the same gap, has (+1/0) unsettled at 0.43 eV; (0/−1) at 0.92 eV. That study's energy at a charge of 0 isn't plain r²SCAN's, whose self-interaction tends to spread a carrier. The trapped hole's energy is taken from its orbital, as calculated in the same structure without that carrier. Not all of that study's levels are settled.", "At a charge of −1, it has 4 N at 2.29 to 2.34 Å, where Ga had 4 N at 1.95 Å. At a charge of 0, with one unpaired electron and 59% of the atoms' spin on one N, it has 4 N at 2.30 to 2.36 Å, where Ga had 4 N at 1.95 Å. At a charge of +1, with two unpaired electrons and 69% of the atoms' spin on three N, it has 4 N at 2.30 to 2.36 Å, where Ga had 4 N at 1.95 Å.", "The defect's own relaxation in HSE06 gained 0.05 eV at +1, 0.04 eV at 0 and 0.01 eV at −1. With self-interaction taken out, the study in r²SCAN traps a hole 0.92 eV from the valence-band top, at a charge of 0. Methods can differ by half an eV or more on such a carrier, even on one structure.", "At a charge of 0 the defect can capture an electron from the conduction-band bottom, which frees 2.24 eV. The atoms then move, by 2.7 amu^½ Å in mass-weighted distance, and give 0.65 eV to phonons, so the emission peaks at 1.59 eV. Of that relaxation, 0.15 eV is the correction for the cell's size, mostly for the ions' polarisation beyond it. The motion and its forces are only those within the cell. By the forces that set off that motion, the phonons' mean energy is 54 meV, and so the Huang–Rhys factor is 12. That makes the band 0.44 eV wide at half its height in the cold, and 0.50 eV at 300 K. The two states' parabolas cross 0.98 eV up, which is the classical barrier to capture without light. Any error in HSE06's gap passes into these energies. Stiff modes rule the phonons' mean energy, so the Huang–Rhys factor is a lower bound. In our one test, HSE06 put the emission of C in GaN 0.6 eV too low.", "The level (+1/0) lies so near the valence-band top that the charge +1 may not be stable. HSE06 often makes so wide a gap too narrow, by a few tenths of an eV or, in the widest, by over 2 eV, so levels may lie further from one edge or both than is given, and one just inside the true gap may be missed.", "The functionals r²SCAN, HSE06 and DD-RSH-CAM agree that this defect can turn negative (an acceptor level), but not on whether it can also turn positive (a donor level): in r²SCAN it is stable at a charge of 0 and −1; in HSE06 and DD-RSH-CAM at +1, 0 and −1. A level counts here however deep it is, and needn't dope the crystal. In r²SCAN a state at a disputed charge isn't counted, so that difference may not be real. Further charges may be stable in r²SCAN. Of the levels that can be compared, (+1/0) differs most: HSE06 and DD-RSH-CAM put it 3% and 18% of the way up their gaps, and differ by 15% of the gap. These results aren't independent: each hybrid starts from r²SCAN's structures and spins and tries no other charge, and r²SCAN takes HSE06's band edges.", "Across a series of dopants on Ga's site in this crystal, r²SCAN, HSE06 and DD-RSH-CAM mostly agree on the trend of the levels that all three give as values. Among 13 dopants, 24 pairs of those levels have the same charges and lie at least 5% of the gap apart in some functional, and all three put 23 of these pairs in the same order. That leaves out any level that one of them doesn't settle, on which they may agree less. On whether a dopant can turn positive, negative, both or neither anywhere in the gap, they agree for 11 of the 13 whose stable charges all three give."]}, "run_times": {"this_property": ["Our DFT code, r²SCAN single point (4 atoms, 245 k-points): 5 s on 4 vCPUs (AMD EPYC).", "Our DFT code, HSE06 single point (4 atoms, 245 k-points): 9 s on 16 vCPUs (AMD EPYC).", "Our DFT code, r²SCAN single point with band energies (4 atoms, 486 k-points, bands at 4 k-points): 3 s on 4 vCPUs (AMD EPYC).", "Our DFT code, r²SCAN DFPT Γ-point phonons, permittivity and Born charges with their ground state (4 atoms, 486 k-points, further k-points of its own for the field's response): 17 s on 4 vCPUs (AMD EPYC).", "pydefect, finite-size charge corrections, 25 runs: 2 to 4 s each on 4 vCPUs (AMD EPYC), summing to 65 s.", "Its runs, timed or not, include those on the perfect crystal, and the semilocal search for the defect's structures."]}}